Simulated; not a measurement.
{"formula": "LaCeSbO2", "space_group": "I4mm", "property": "magnetic ground state among collinear orders", "method": {"name": "r²SCAN", "program": "dft", "known_error": "On compounds of Ce, Yb and the actinides in our tests, it told rightly whether a magnet has a net moment or is an antiferromagnet in 29 of 41, and gave moments to 30 of 43 that have no magnetic order. Its competing phases and elements may have used any of our builds. Put on one zero, their energies agreed within 0.13 meV per atom in nine of ten, but about one magnetic run in fifty ended in another state."}, "notes": ["The moments are spins alone, and a site's is that within a sphere whose radius is about 0.4 of its atom's shortest bond.", "The values with spin–orbit coupling rest on a further run, with no atom moved and the spins started along c. All the others leave it out. A small change in Ce's spin doesn't show that the coupling matters little.", "r²SCAN leaves the 4f electron of trivalent Ce at the Fermi level, which can make an insulator a metal. A partly filled 4f shell has several states in r²SCAN, and a calculation can end in one that is up to 0.1 eV per atom above the lowest.", "Without a U, r²SCAN can turn an insulating oxide or halide with moments into a metal.", "r²SCAN can give a metal moments that are too large, or that the real one lacks, and can choose the wrong order.", "The moment on Ce is the spin alone, without the orbital moment, which opposes the spin and is usually larger."], "caution": "Some of these results are doubtful; see the notes after them.", "values": {"magnetic_order": "antiferromagnetic", "kind_of_order_is_decided_in_this_method": true, "net_moment_μB_per_formula_unit": 0.0, "site_moments_μB": {"Ce": [0.63, -0.63]}, "with_spin_orbit": {"sizes_of_spin_moments_μB": {"Ce": 0.6}}, "without_it_on_the_same_k_points": {"sizes_of_spin_moments_μB": {"Ce": 0.63}}, "list_of_orders": [{"order": "the ground state's order (spins opposed in half of the Ce–Ce pairs at 4.02 Å and half at 7.24 Å)", "energy_meV_per_magnetic_atom": -12.6}, {"order": "parallel spins", "energy_meV_per_magnetic_atom": 0}, {"order": "spins opposed in none of the Ce–Ce pairs at 4.02 Å and all at 7.24 Å", "energy_meV_per_magnetic_atom": 0.5}, {"order": "spins opposed in all of the Ce–Ce pairs at 4.02 Å and half at 7.24 Å", "energy_meV_per_magnetic_atom": 9.7}]}, "structure": {"cell": {"a": 4.024, "c": 13.398}, "sites": [["La", "2a", 0, 0, 0], ["Ce", "2a", 0, 0, 0.3179], ["Sb", "2a", 0, 0, 0.6622], ["O", "4b", 0, 0.5, 0.4036]], "relaxed_in": "r²SCAN", "starting_structure": "a calculated one from the Alexandria database"}, "ground_state": {"method": "r²SCAN", "program": "dft", "energy_above_hull_meV_per_atom": 0}, "notes_on_the_results": {"notes": ["By their coarse meshes of k-points, the list's energies can be several meV off.", "Spins are opposed in half of the Ce–Ce pairs at 4.02 Å and in all at 5.69 Å. The spins form alternating (101) layers, 3.9 Å apart.", "This is the lowest state found from nine collinear starts. The list's distances and energies, per Ce, are from rougher runs with fewer k-points, on the structure relaxed from parallel spins. With the two compared states relaxed and with the full k-points, this state lies 7.6 meV per Ce below parallel spins. The list leaves out the state without moments, which lies at +72.", "In its magnetic order, a distortion strains the crystal by up to 0.4%, which is averaged out in the structure that is given."]}}